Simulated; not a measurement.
{"formula": "Ca2Ag3InAl4", "space_group": "P-4m2", "property": "optical response and colour of a metal", "method": {"name": "r²SCAN", "program": "dft", "known_error": "In our tests on 21 metals, its reflectance near 633 nm missed the measured one by 4 percentage points in the median, but by 19 to 28 in copper, TiN and AuAl₂, and in an earlier test by 38 in VN."}, "notes": ["The spectrum is that of independent particles, without local fields or spin–orbit coupling. The free electrons' damping isn't calculated, but taken as 0.1 eV. The transitions between bands are smeared by 0.1 eV, and their lifetimes, which would smooth peaks and dips, are left out.", "A reflectance is a flat surface's at normal incidence, and the colour is that of its mirror reflection in daylight. They and ε are means over polarisations. The film is free-standing and has that mean ε, and the sunlight is AM1.5G. The sphere is far smaller than the wavelength, and a value for a range is a mean over photon energy. The dip is the lowest clear local minimum from 390 to 750 nm, and its place is only rough.", "r²SCAN puts the filled d bands of Ag too high, so any transitions from them begin too low, in a true metal by some tenths of an eV.", "The lowest plasmon is taken as the first energy at which ε₁ rises through zero with an ε₂ under 2, or under 5 if that zero is sharp. The strongest peak of energy loss can lie far higher. Over 8 eV ε₁ often grazes zero, so the plasmon can be many eV wide, and another zero could have counted. Its energy hasn't been tested against measurement."], "values": {"unscreened_plasma_energy_of_free_electrons_eV": 5.75, "least_unscreened_plasma_energy_over_polarisations_eV": 5.15, "polarisation_of_plasmon_and_onset": "across c", "lowest_plasmon_eV": 11.83, "interband_onset_eV": null, "reflectance_percent": {"450 nm": 48, "550 nm": 57, "633 nm": 57, "650 nm": 57}, "permittivity_at_633_nm": {"ε1": -3.8, "ε2": 14}, "dip_in_reflectance": {"wavelength_nm": 450, "reflectance_percent": 48}, "interband_ε2": {"0.5 eV": 84, "0.75 eV": 33, "1 eV": 18, "1.25 eV": 13, "1.5 eV": 13, "2 eV": 14, "3 eV": 12, "5 eV": 4.1}, "plasmonic_quality_−ε1/ε2_at_633_nm": 0.28, "colour_CIELAB": {"L*": 80, "a*": -1, "b*": 7, "C*": 7}, "sunlight_absorbed_by_an_opaque_piece_percent": 33, "daylight_through_a_10_nm_film_percent": 31, "width_of_hyperbolic_range_eV": 0.0, "absorption_of_a_small_sphere_in_water_um2_per_um3": {"400 to 700 nm": 21, "700 to 1350 nm": 5.9}, "mean_interband_ε2_from_800_to_2500_nm": 26}, "structure": {"cell": {"a": 4.327, "c": 11.37}, "sites": [["Ca", "2g", 0, 0.5, 0.2566], ["Ag", "1a", 0, 0, 0], ["Ag", "2g", 0, 0.5, 0.6316], ["In", "1b", 0.5, 0.5, 0], ["Al", "1c", 0.5, 0.5, 0.5], ["Al", "1d", 0, 0, 0.5], ["Al", "2g", 0, 0.5, 0.8537]], "relaxed_in": "r²SCAN", "starting_structure": "a calculated one from the Alexandria database"}, "ground_state": {"method": "r²SCAN", "program": "dft", "energy_above_hull_meV_per_atom": 81, "magnetic_order": "none"}, "notes_on_the_results": {"notes": ["The free electrons' plasma energy is 5.75 eV (6.0 across c and 5.2 along c). The plasmon is given for light polarised across c, where the crystal conducts best. With the transitions between bands, the lowest plasmon lies at 11.83 eV, where that polarisation's ε₁ rises through zero and ε₂, with the free electrons' part, is 0.69.", "For light polarised across c, the ε₂ of the transitions between bands is already over 1 at 0.3 eV, the lowest energy that is looked at, so no onset is given. A clear window, in which it stays under 1 just above the plasmon, is looked for only where the plasmon lies under 5 eV.", "At 633 nm, by axis, ε is −1.3 + 16i across c and −8.9 + 9.2i along c. Depending on the polarisation, it reflects 52% across c and 66% along c, a contrast of 14 points.", "The absorption of a small sphere of it in water has no strong, clear peak between 0.5 and 5 eV, but rises to 128 μm² per μm³ by 5 eV. The sphere's plasmon needs ε₁ near −3.5 and a small ε₂.", "From 2.53 eV to 3.04 eV, ε₁ is negative for one polarisation and positive for another. But to count as hyperbolic it has to be larger in size than ε₂ in both, and no such range is 0.05 eV wide. Within that stretch it comes nearest at 2.68 eV, where ε is −3.9 + 11i across c and 1.0 + 11i along c."]}, "run_times": {"this_property": ["r²SCAN single point with independent-particle optics (10 atoms, 294 k-points, 147-point k-mesh for the optics, 125 bands, k·p interpolation between the k-points): 73 s on 4 vCPUs (AMD EPYC)."]}}